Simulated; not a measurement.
{"formula": "Ni8GaGe2", "space_group": "C2/m", "property": "electric field gradients and quadrupole couplings", "method": {"name": "r²SCAN", "program": "our DFT code", "known_error": "In our tests on 74 crystals, 83 quadrupole couplings of various elements lay typically 10% from the measured ones, and within 25% four times in five, though small ones can be far off."}, "notes": ["The gradients are for atoms at rest. Vzz is the tensor's principal value of largest size. A coupling is the size of eQVzz/h, for the isotope's tabulated quadrupole moment Q (Stone, IAEA, INDC(NDS)-0833, 2021). A site's number counts its element's sites in the structure's order.", "The gradient at Ni1, Ni2, Ni3 and Ni4 is less sure than the known error says. In our repeats of gradients over 0.3 × 10²¹ V/m² that passed our other checks, our DFT code's and VASP's sizes differed by over a quarter at 17 of 48 sites of Ni and 12 of 44 of Ir, against 4% of all others."], "caution": "Some of these results are doubtful; see the notes after them.", "structure": {"cell": {"a": 12.812, "b": 3.624, "c": 5.667, "beta": 108.96}, "sites": [["Ni", "4i", 0.0911, 0, 0.4628], ["Ni", "4i", 0.1752, 0, 0.922], ["Ni", "4i", 0.3476, 0, 0.7806], ["Ni", "4i", 0.4638, 0, 0.2666], ["Ga", "2a", 0, 0, 0], ["Ge", "4i", 0.2903, 0, 0.3323]], "relaxed_in": "r²SCAN", "starting_structure": "a calculated one from the Alexandria database"}, "values": {"sites": {"Ni1": {"Vzz_1e21_V_per_m2": 1.77, "asymmetry": 0.67, "isotope": "61Ni", "quadrupole_coupling_size_MHz": 6.95, "highest_NQR_line_MHz": 3.72}, "Ni2": {"Vzz_1e21_V_per_m2": 1.5, "asymmetry": 0.42, "isotope": "61Ni", "quadrupole_coupling_size_MHz": 5.88, "highest_NQR_line_MHz": 3.03}, "Ni3": {"Vzz_1e21_V_per_m2": -4.04, "asymmetry": 0.5, "isotope": "61Ni", "quadrupole_coupling_size_MHz": 15.8, "highest_NQR_line_MHz": 8.23}, "Ni4": {"Vzz_1e21_V_per_m2": 2.29, "asymmetry": 0.31, "isotope": "61Ni", "quadrupole_coupling_size_MHz": 8.97, "highest_NQR_line_MHz": 4.56}, "Ga": {"Vzz_1e21_V_per_m2": -3.53, "asymmetry": 0.03, "Vzz_axis": "at 33° to its shortest bond (to Ni)", "isotope": "69Ga", "quadrupole_coupling_size_MHz": 14.6, "highest_NQR_line_MHz": 7.29}, "Ge": {"Vzz_1e21_V_per_m2": 6.51, "asymmetry": 0.78, "isotope": "73Ge", "quadrupole_coupling_size_MHz": 30.8, "highest_NQR_line_MHz": 4.88}}}, "ground_state": {"method": "r²SCAN", "program": "our DFT code", "energy_above_hull_meV_per_atom": 72, "magnetic_order": "none"}, "notes_on_the_results": {"notes": ["By Löwdin's projections, Ga's p orbital along the axis of Vzz holds 0.96 electrons, and the two across it 0.89 each on average. These counts move charge from anions to cations, so they compare only between sites with like neighbours, and to about 0.03 electron. In our tests an imbalance of under 0.2 electron followed the gradient poorly.", "At Ni1, Ni2, Ni3, Ni4 and Ge, a coarser mesh of k-points may change the gradient by up to a quarter, or by 0.04 × 10²¹ V/m² where it is small.", "The remaining notes are on the crystal's structure and ground state.", "Another structure of this formula, one from Alexandria in space group Immm, lies 25 meV per atom below the crystal."]}, "run_times": {"this_property": ["Our DFT code, r²SCAN single point with electric field gradients, 2 runs (11 atoms): 48 s (768 k-points) and 85 s (1,617 k-points) on 16 vCPUs (Intel Xeon).", "Our DFT code, r²SCAN single point (11 atoms, 768 k-points): 38 s on 16 vCPUs (Intel Xeon).", "Together these used 46 vCPU-minutes."]}}